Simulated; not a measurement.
{"formula": "Mn2GeCl6", "space_group": "C2/m", "property": "relaxed structure and formation energy", "method": {"name": "r²SCAN+U+rVV10 (U = 1.7 eV on Mn)", "program": "dft", "known_error": "On oxides and halides with a U in our tests, it missed measured formation enthalpies by 0.03 eV per atom and volumes by 2% on average. Its competing phases and elements may have used any of our builds. Put on one zero, their energies agreed within 0.13 meV per atom in nine of ten, but about one magnetic run in fifty ended in another state."}, "notes": ["The hull is built from a list of measured and predicted phases of these elements, in the same method. Most of those were relaxed by a learned potential and then loosely by DFT, which in a few left the potential's cell as it was.", "The energies of the metals with a U, and of O₂, F₂ and Cl₂, each have a shift that is fitted to measured formation enthalpies.", "A label such as Cl1 counts that element's sites, in the structure's order.", "The formation energy is relative to Mn's fitted energy, diamond Ge and Cl₂'s fitted energy.", "Our list of phases has no other structure of this formula, so none was compared.", "Its gap is called direct or indirect in the zone of the magnetic cell, which is twice as large as the crystal's primitive cell and folds its bands.", "In our tests on five chlorides and bromides, the gap in r²SCAN with a U was up to 1.5 eV too narrow.", "r²SCAN+U+rVV10 can choose the wrong magnetic order, or give one to a crystal that really has none."], "values": {"formation_energy_eV_per_atom": -1.333, "energy_above_hull_meV_per_atom": 53, "band_gap_eV": 3.69, "gap_is_direct": false, "least_direct_gap_eV": 3.7, "density_g_per_cm3": 3.01, "volume_Å3_per_atom": 24.21, "magnetic_order": "antiferromagnetic", "kind_of_order_is_decided_in_this_method": true, "net_moment_μB_per_formula_unit": 0.0, "dimensions_of_bonding": 3, "is_polar": false, "nearest_neighbours_Å": {"Mn–Cl": 2.51, "Ge–Cl": 2.66}, "neighbours": {"Mn": "6 Cl (2 at 2.51 and 4 at 2.55 Å) [MnCl₆ octahedron, angles 86 to 93°]", "Ge": "6 Cl at 2.66 Å [GeCl₆ octahedron, angles 84 to 96°]", "Cl1": "2 Mn at 2.55 Å and 1 Ge at 2.66 Å", "Cl2": "2 Mn at 2.51 and 2.55 Å and 1 Ge at 2.66 Å"}, "shortest_distances_of_other_pairs_Å": {"Mn–Mn": 3.69, "Mn–Ge": 3.79}, "lowest_mixture_of_other_formulas": [{"formula": "MnCl2", "space_group": "R-3m", "share_of_atoms": 0.667, "formation_energy_eV_per_atom": -1.635, "structure_is_from": "the Materials Project"}, {"formula": "GeCl4", "space_group": "P2_1/c", "share_of_atoms": 0.278, "formation_energy_eV_per_atom": -1.065, "structure_is_from": "the Materials Project"}, {"formula": "Ge", "share_of_atoms": 0.056}], "energy_above_that_mixture_meV_per_atom": 53}, "structure": {"cell": {"a": 6.412, "b": 11.069, "c": 6.613, "beta": 111.8}, "sites": [["Mn", "4g", 0, 0.1665, 0], ["Ge", "2c", 0, 0, 0.5], ["Cl", "4i", 0.2373, 0, 0.2447], ["Cl", "8j", 0.2343, 0.1718, 0.7692]], "relaxed_in": "r²SCAN+U+rVV10 (U = 1.7 eV on Mn)", "before_relaxation": {"source": "a calculated one from the Alexandria database", "space_group": "C2/c", "cell": {"a": 12.943, "b": 11.71, "c": 6.677, "beta": 98.1}, "sites": [["Mn", "8f", 0.2436, 0.0979, 0.0487], ["Ge", "4e", 0, 0.7422, 0.25], ["Cl", "8f", 0.1198, 0.4005, 0.6483], ["Cl", "8f", 0.1317, 0.2635, 0.104], ["Cl", "8f", 0.1563, 0.0554, 0.7088]]}}, "notes_on_the_results": {"notes": ["DFT reaches this structure both by itself and after a learned potential has taken the relaxation's first steps. No distortion of lower symmetry was looked for, except any that an order of spins or orbitals brings, so the crystal may be unstable against one.", "The crystal's relaxation began in space group C2/c with 18 atoms in the primitive cell, and ended within 0.03 Å of the higher symmetry of space group C2/m.", "Through its 6 Cl, Mn shares edges with 3 Mn and 2 Ge, and corners with 2 Ge. Through its 6 Cl, Ge shares edges with 4 Mn, and corners with 4 Mn.", "Occupations of the d shells' natural orbitals, out of 1 for each spin, with U = 1.7 eV on Mn: Mn, majority 1.00 × 3, 0.99 × 2 and minority 0.10, 0.09, 0.03 × 2, 0.02."]}, "run_times": {"relaxation_and_ground_state": ["The learned potential PET-OMat, first guess at the structure, which DFT may not use (18 atoms): 11 s on 4 vCPUs (AMD EPYC).", "r²SCAN+U+rVV10 single point, 17 runs (spin-polarised): from 8 s to 20 s (both of those: 36 atoms, 8 k-points, light settings) on 16 vCPUs, summing to 3.8 min.", "r²SCAN+U+rVV10 single point, 3 runs (18 atoms, 16 k-points, spin-polarised, light settings): 20 to 21 s each on 4 vCPUs (Intel Xeon), summing to 62 s.", "r²SCAN+U+rVV10 relaxation, 10 runs (spin-polarised): from 14 s (18 atoms, 24 k-points, 3 steps) to 57 s (36 atoms, 12 k-points, 6 steps) on 16 vCPUs, summing to 5.3 min.", "r²SCAN+U+rVV10 single point with band energies, 2 runs (18 atoms, 108 k-points, spin-polarised): 20 s (bands at 58 k-points) and 56 s (bands at 81 k-points) on 16 vCPUs.", "Together these used 2.9 vCPU-hours."]}}